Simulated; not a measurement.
{"formula": "LaI2F", "space_group": "P6_3/mmc", "property": "one free layer's structure and bands, and the energy to peel it off the crystal", "method": {"name": "r²SCAN+rVV10, with HSE06 for the gap that is marked so", "program": "dft", "known_error": "In our tests its exfoliation energies lay within the wide scatter of measurements for three crystals and 35% under the one measurement for a fourth, the gaps of 11 monolayers were on average a fifth narrower than tunnelling spectra give on a substrate (which itself narrows them), and the ionisation energies of three dichalcogenides were within 0.15 eV of the usual values on a substrate, so that with the narrow gaps their affinities came out 0.4 to 0.6 eV too large, while wide-gap BN's ionisation energy was 1.5 eV too small. Those tests were all without HSE06."}, "notes": ["The layer's other figures leave out spin–orbit coupling.", "The shortest contact between the crystal's layers is I–I.", "The layer was relaxed with about 14 Å of vacuum between its images, keeping its symmetry, and wasn't tested for distortions or unstable vibrations. Its cell is converged to about 0.3% by its stress, with any steps made between relaxations in fixed cells.", "The space group and the ground state are the bulk crystal's, as are the sizes of the errors in the later notes, though their warnings about the method hold for the layer too.", "The remaining notes are on the crystal's structure and ground state.", "The gap of a halide in r²SCAN+rVV10 is typically 25 to 35% too narrow, by our tests.", "With spin–orbit coupling a gap in r²SCAN+rVV10 is usually too narrow, so it needn't be nearer the real one than the gap without."], "caution": "Some of these results are doubtful; see the notes after them.", "values": {"exfoliation_energy_meV_per_Å2": 13.0, "exfoliation_energy_meV_per_atom": 52, "layer_band_gap_eV": 3.09, "layer_gap_is_direct": true, "layer_valence_top_at": "Γ", "layer_conduction_bottom_at": "Γ", "layer_band_gap_hse06_eV": 3.78, "layer_band_gap_with_spin_orbit_eV": 2.77, "layer_ionisation_energy_eV": 6.79, "layer_electron_affinity_eV": 3.7, "layer_magnetic_order": "none", "layer_thickness_between_outermost_nuclei_Å": 4.45, "layer_strain_when_freed_percent": 0.0, "layer_spacing_in_the_crystal_Å": 7.85, "shortest_contact_between_layers_Å": 4.2}, "structure": {"free_layer": {"layer_group_in_its_standard_setting": "p-6m2", "cell": {"a": 4.28, "b": 4.28, "gamma": 120.0}, "columns": ["element", "x", "y", "height_Å"], "atoms": [["La", 0.6667, 0.3333, 0.0], ["I", 0.0, 0.0, -2.226], ["I", 0.0, 0.0, 2.226], ["F", 0.3333, 0.6667, 0.0]], "relaxed_in": "r²SCAN+rVV10"}, "bulk_crystal": {"cell": {"a": 4.28, "c": 15.706}, "sites": [["La", "2b", 0, 0, 0.25], ["I", "4f", "1/3", "2/3", 0.6083], ["F", "2c", "1/3", "2/3", 0.25]], "relaxed_in": "r²SCAN+rVV10", "starting_structure": "a calculated one, made by putting other elements into a structure from the Materials Project or the Crystallography Open Database and relaxing it with the learned potential PET-OMat"}}, "ground_state": {"method": "r²SCAN+rVV10", "program": "dft", "energy_above_hull_meV_per_atom": 0, "magnetic_order": "none"}, "notes_on_the_results": {"notes": ["Where the edges lie is less sure than the gap, since other valleys may come close.", "In HSE06, by the DFT code, at the same positions and without spin–orbit coupling, the layer's gap is 3.78 eV, direct or nearly so. The crystal's gap in HSE06 is 3.70 eV.", "In the DFT code's r²SCAN+rVV10, the layer's gap is 2.77 eV with spin–orbit coupling and 3.09 eV without."]}, "run_times": {"this_property": ["r²SCAN+rVV10 single point, 6 runs: from 6 s to 16 s (both of those: 8 atoms, 72 k-points) on 4 vCPUs, summing to 62 s.", "r²SCAN+rVV10 relaxation in a fixed cell, 2 runs (4 atoms, 36 k-points, cell with vacuum): 8 s (2 steps) and 10 s (4 steps) on 4 vCPUs (AMD EPYC).", "r²SCAN+rVV10 single point with band energies, 4 runs (4 atoms, 36 k-points, cell with vacuum): from 7 s (bands at 8 k-points) to 17 s (bands at 46 k-points) on 4 vCPUs (AMD EPYC), summing to 50 s.", "HSE06 single point with band energies (4 atoms, 25 k-points, bands at 3 k-points, cell with vacuum): 8 s on 16 vCPUs (AMD EPYC).", "HSE06 single point (8 atoms, 54 k-points): 9 s on 16 vCPUs (AMD EPYC).", "r²SCAN+rVV10+SOC single point with band energies (4 atoms, 50 k-points, bands at 7 k-points, cell with vacuum): 16 s on 4 vCPUs (AMD EPYC).", "r²SCAN+rVV10+SOC single point with band energies (4 atoms, 50 k-points, with a search for the band edges over many further k-points, cell with vacuum): 8 s on 16 vCPUs (AMD EPYC).", "Together these used 16 vCPU-minutes."]}}